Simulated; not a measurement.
{"material": "amorphous SiO₂/largely crystalline HfO₂ with an oxide layer of 50% Mg and 50% Nb", "family": "dipole layers between amorphous silica and largely crystalline hafnia", "design": {"dopant": "Nb", "codopant": "Mg", "share": 50}, "added_cations_1e14_per_cm2": {"Mg": 3.63, "Nb": 3.63}, "method": "Learned potentials made this structure. NEP89 quenched the two films, and PET-MAD relaxed them, and then, with every mass set to 25 u, melted the middle of the stack at 5000 K, held it at 3200 K for 4.5 ps, cooled it to 1400 K in 9 ps and then to 100 K, and relaxed it. r²SCAN at 500 eV (PAW, Γ point, dipole correction) then relaxed it for up to 12 steps, towards 0.12 eV/Å. Atoms tagged 0 stayed where the potentials put them, and those tagged 2 moved as one body. The undoped stacks' and crystalline oxides' values were calculated beforehand in the DFT code, with the same PAW files. A threshold shift is the vacuum step of a blank, which is the same stack with a layer of HfO₂, less this stack's.", "check_against_measurements": "This method missed its check: for six elements, differences between mean shifts were 0.32 V off, where 0.25 was allowed and predicting no change gives 0.44. That supports a large change's direction, and not its size. The other quantities are unchecked. No measured shift was compared for Nb.", "limits": "There is no silicon channel, gate metal or fixed charge, and the layer was put at the interface by hand. The potentials have no explicit long-range electrostatics. PET-MAD's energies favour large dipoles more than r²SCAN's do, so it probably exaggerates differences between layers. The slab's free faces can set its gap. The melt's height is fixed by an assumed volume for each oxide, which the added thickness mostly repeats.", "note": "This is one small glass. Its step scatters from glass to glass by 0.6 to 1.2 V, depending on the layer, so only the mean of many is a prediction. A state's shares are as the DFT code divides it among the atoms, and another division would give other shares.", "zero_of_the_shifts": "The blank only adds HfO₂ to HfO₂, which should shift nothing, yet its vacuum step lies 0.26 ± 0.05 V from that of the stack with no layer, for an unknown cause. So the zero of these shifts is unsure by about that much, and those from the blank were mostly more negative than the measured ones. This layer's mean shift is negative from the blank and positive from the stack with no layer, so the calculation doesn't show which way it moves a threshold.", "threshold_shift_of_all_cells_V": {"mean": -0.062, "standard_error": 0.082, "cells": 128, "mean_from_the_stack_with_no_layer": 0.203}, "r2SCAN": {"vacuum_step_hafnia_less_silica_eV": -0.255, "slab_gap_eV": 2.827, "highest_filled_state_shares": {"O": 0.95, "Si": 0.0, "Hf": 0.04, "Mg": 0.0, "Nb": 0.0}, "lowest_empty_state_shares": {"O": 0.32, "Si": 0.02, "Hf": 0.04, "Mg": 0.0, "Nb": 0.63}, "threshold_shift_V": -1.207, "largest_force_left_eV_per_angstrom": 0.873, "dopants": {"Mg": {"effective_coordination_number": 4.59, "oxygen_bond_angstrom": 2.026, "share_of_its_oxygens_on_Si": 0.4, "share_of_its_oxygens_on_Hf": 0.67}, "Nb": {"effective_coordination_number": 4.69, "oxygen_bond_angstrom": 1.92, "share_of_its_oxygens_on_Si": 0.28, "share_of_its_oxygens_on_Hf": 0.67}}, "Si_O_Si_bridges": 43, "oxygens_on_one_Si": 10, "O_O_bonds": 0}, "structure_from_the_learned_potentials": {"cell_angstrom": [10.5, 10.5, 29.0], "elements": "O Si O O O O O O O O O O O Si Si Si O O Si Si O O O O Si Si O Si Si O Si O Si O O O O Si O Si Si O O O Si O O O O O Si O O O O O O O Si O Si O Si O O Si Si Si Si O O O Hf O O Hf Hf O O O O O O O O O O O O Hf O O O Hf O Hf O O O O O O Hf O Hf O O Hf Hf Hf O O Hf O O O Hf Hf O O O O Hf O Hf Hf O Hf O Hf O Hf O O Hf Hf O O O Hf O O O Hf Mg O Nb O Mg O O O O O O Mg O Nb O Mg O O Nb O O Nb", "tags": "0110011100010000110011011111000110010011100000101001011000011110001100111112112222211121222111121121222111221121222211221121212211222112221112121111111111111111111111", "positions_angstrom": [[9.02, 7.674, 6.174], [9.809, 3.387, 11.392], [3.238, 6.136, 10.947], [6.569, 7.898, 8.784], [5.704, 0.952, 7.825], [3.768, 8.465, 14.572], [7.32, 6.206, 12.742], [5.593, 9.266, 12.638], [7.184, 9.766, 6.236], [5.627, 4.313, 5.608], [6.888, 3.154, 7.492], [3.1, 3.615, 11.573], [9.786, 10.264, 6.133], [10.114, 6.482, 6.512], [3.222, 9.884, 6.454], [6.782, 3.162, 5.864], [8.189, 9.923, 12.958], [2.077, 5.314, 13.279], [4.653, 4.762, 6.873], [9.652, 3.538, 6.148], [5.808, 5.993, 10.54], [1.076, 7.274, 10.745], [3.261, 10.345, 8.006], [5.973, 2.603, 9.867], [6.125, 5.41, 12.014], [2.067, 6.218, 9.848], [1.756, 9.841, 10.201], [1.566, 8.795, 11.408], [9.175, 4.836, 8.77], [6.327, 1.685, 5.374], [5.993, 0.391, 6.302], [7.125, 9.884, 10.456], [4.239, 1.058, 15.039], [0.166, 2.249, 6.007], [3.303, 5.57, 6.449], [3.702, 3.419, 20.019], [5.41, 5.811, 7.839], [2.508, 6.942, 6.866], [5.197, 2.416, 15.009], [6.859, 2.509, 11.23], [7.805, 8.719, 9.522], [2.224, 7.022, 8.458], [3.272, 8.268, 6.374], [9.987, 6.098, 8.104], [8.67, 9.215, 6.664], [1.891, 0.118, 5.832], [8.603, 7.781, 10.483], [4.352, 3.371, 7.71], [8.5, 2.507, 11.048], [10.084, 5.055, 5.702], [0.534, 0.724, 6.536], [9.687, 4.725, 10.364], [1.067, 7.062, 6.154], [5.096, 0.037, 15.93], [6.563, 3.86, 12.031], [8.748, 9.251, 8.286], [8.274, 3.358, 5.292], [9.363, 3.619, 7.732], [5.638, 2.512, 8.298], [3.004, 8.776, 12.136], [6.851, 10.14, 12.038], [7.952, 2.561, 16.794], [2.086, 3.171, 10.376], [4.597, 10.316, 5.734], [0.81, 0.624, 8.166], [6.348, 6.304, 9.039], [4.068, 9.335, 13.248], [3.291, 5.114, 12.221], [2.168, 0.381, 9.055], [7.698, 5.417, 9.034], [6.446, 1.222, 12.095], [1.76, 4.611, 9.564], [7.968, 6.436, 14.584], [7.699, 9.665, 17.461], [7.256, 8.705, 20.064], [1.934, 0.781, 23.275], [2.145, 6.363, 19.856], [9.147, 7.245, 18.244], [3.683, 7.18, 23.707], [3.683, 9.987, 23.647], [7.182, 9.989, 23.655], [7.185, 1.93, 23.706], [3.684, 4.737, 23.652], [5.214, 7.493, 17.525], [9.21, 4.602, 18.201], [0.137, 6.042, 19.894], [8.924, 4.784, 21.699], [9.946, 6.612, 13.231], [8.933, 7.505, 21.891], [8.933, 0.783, 23.277], [5.432, 10.032, 21.694], [9.392, 5.157, 15.399], [3.828, 0.429, 13.594], [5.389, 8.004, 19.489], [0.219, 8.81, 20.103], [1.934, 6.032, 23.28], [7.32, 3.752, 19.971], [3.571, 6.124, 15.756], [8.923, 10.033, 21.693], [1.783, 4.807, 18.399], [7.182, 4.74, 23.661], [5.433, 4.784, 21.698], [5.435, 0.782, 23.279], [5.203, 9.809, 18.649], [8.584, 5.642, 19.796], [3.346, 8.411, 20.049], [3.684, 1.928, 23.705], [0.185, 3.368, 22.179], [0.131, 6.021, 17.644], [1.902, 2.894, 19.13], [1.931, 4.779, 21.697], [8.504, 0.917, 19.203], [3.686, 8.618, 22.176], [1.935, 2.253, 21.888], [5.434, 7.505, 21.894], [1.931, 10.028, 21.692], [1.068, 0.459, 16.366], [9.295, 2.538, 18.461], [0.182, 9.987, 23.645], [0.185, 7.18, 23.705], [2.886, 1.395, 15.911], [5.522, 2.039, 17.86], [0.184, 8.617, 22.175], [0.176, 10.044, 17.905], [7.184, 3.373, 22.182], [8.934, 9.281, 18.913], [7.185, 7.181, 23.708], [3.685, 3.369, 22.179], [0.15, 3.004, 20.018], [5.42, 4.536, 19.597], [0.186, 1.928, 23.704], [8.932, 6.034, 23.282], [5.436, 2.255, 21.893], [6.68, 6.24, 19.55], [2.422, 7.947, 15.972], [5.435, 6.033, 23.283], [8.934, 2.257, 21.891], [0.183, 4.738, 23.65], [1.049, 9.165, 15.143], [1.817, 9.56, 19.184], [4.138, 6.102, 19.672], [1.934, 7.502, 21.89], [2.502, 0.968, 18.929], [7.183, 8.622, 22.179], [4.037, 0.497, 17.647], [5.398, 4.598, 17.522], [9.782, 9.544, 14.013], [2.668, 1.858, 9.614], [6.687, 0.532, 18.617], [1.688, 7.419, 18.128], [0.374, 9.182, 12.416], [2.624, 9.576, 17.185], [6.632, 4.895, 15.398], [0.531, 2.24, 17.491], [10.054, 0.625, 14.959], [9.704, 6.626, 11.289], [4.731, 5.417, 12.879], [6.242, 3.079, 16.467], [8.936, 8.212, 14.964], [6.17, 9.064, 16.509], [10.068, 3.946, 12.886], [0.648, 2.635, 10.915], [0.319, 5.341, 14.148], [1.002, 6.392, 15.725], [6.404, 7.445, 15.31], [5.286, 6.135, 16.234]]}, "structure_after_r2SCAN": {"cell_angstrom": [10.5, 10.5, 29.0], "elements": "O Si O O O O O O O O O O O Si Si Si O O Si Si O O O O Si Si O Si Si O Si O Si O O O O Si O Si Si O O O Si O O O O O Si O O O O O O O Si O Si O Si O O Si Si Si Si O O O Hf O O Hf Hf O O O O O O O O O O O O Hf O O O Hf O Hf O O O O O O Hf O Hf O O Hf Hf Hf O O Hf O O O Hf Hf O O O O Hf O Hf Hf O Hf O Hf O Hf O O Hf Hf O O O Hf O O O Hf Mg O Nb O Mg O O O O O O Mg O Nb O Mg O O Nb O O Nb", "tags": "0110011100010000110011011111000110010011100000101001011000011110001100111112112222211121222111121121222111221121222211221121212211222112221112121111111111111111111111", "positions_angstrom": [[9.02, 7.674, 6.174], [9.775, 3.349, 11.34], [3.254, 6.105, 10.901], [6.569, 7.898, 8.784], [5.704, 0.952, 7.825], [3.836, 8.917, 14.631], [7.182, 6.301, 12.801], [5.437, 9.392, 12.504], [7.184, 9.766, 6.236], [5.627, 4.313, 5.608], [6.888, 3.154, 7.492], [3.169, 3.55, 11.456], [9.786, 10.264, 6.133], [10.114, 6.482, 6.512], [3.222, 9.884, 6.454], [6.782, 3.162, 5.864], [8.057, 9.797, 12.789], [1.932, 5.168, 13.036], [4.653, 4.762, 6.873], [9.652, 3.538, 6.148], [5.794, 5.993, 10.523], [1.076, 7.246, 10.69], [3.261, 10.345, 8.006], [5.94, 2.626, 9.862], [6.117, 5.407, 11.993], [2.077, 6.191, 9.825], [1.791, 9.812, 10.18], [1.527, 8.759, 11.362], [9.175, 4.836, 8.77], [6.327, 1.685, 5.374], [5.993, 0.391, 6.302], [7.01, 9.961, 10.334], [3.85, 1.404, 14.685], [0.166, 2.249, 6.007], [3.303, 5.57, 6.449], [3.145, 3.421, 19.56], [5.41, 5.811, 7.839], [2.508, 6.942, 6.866], [4.582, 2.842, 14.508], [6.888, 2.528, 11.182], [7.766, 8.759, 9.509], [2.224, 7.022, 8.458], [3.272, 8.268, 6.374], [9.987, 6.098, 8.104], [8.67, 9.215, 6.664], [1.891, 0.118, 5.832], [8.528, 7.85, 10.516], [4.352, 3.371, 7.71], [8.51, 2.439, 10.893], [10.084, 5.055, 5.702], [0.534, 0.724, 6.536], [9.689, 4.715, 10.34], [1.067, 7.062, 6.154], [4.975, 0.74, 15.687], [6.729, 3.912, 11.969], [8.748, 9.251, 8.286], [8.274, 3.358, 5.292], [9.363, 3.619, 7.732], [5.638, 2.512, 8.298], [2.902, 8.745, 12.179], [6.75, 10.178, 11.926], [7.364, 2.414, 16.415], [2.08, 3.154, 10.33], [4.597, 10.316, 5.734], [0.81, 0.624, 8.166], [6.348, 6.304, 9.039], [3.948, 9.498, 13.151], [3.272, 5.032, 12.14], [2.168, 0.381, 9.055], [7.698, 5.417, 9.034], [6.448, 1.276, 12.083], [1.746, 4.595, 9.521], [7.759, 6.446, 14.664], [7.216, 9.642, 16.895], [6.771, 8.564, 19.542], [1.405, 0.789, 22.769], [1.645, 6.385, 19.413], [8.64, 7.223, 17.694], [3.154, 7.188, 23.201], [3.154, 9.995, 23.142], [6.653, 9.997, 23.149], [6.656, 1.938, 23.2], [3.154, 4.746, 23.147], [4.126, 7.544, 17.015], [8.683, 4.585, 17.78], [-0.4, 6.048, 19.381], [8.394, 4.792, 21.193], [9.912, 6.623, 13.078], [8.403, 7.513, 21.386], [8.403, 0.791, 22.772], [4.903, 10.04, 21.188], [9.281, 5.215, 15.319], [3.588, 0.597, 13.299], [4.877, 7.982, 18.945], [-0.318, 8.779, 19.624], [1.404, 6.04, 22.774], [6.788, 3.826, 19.498], [3.368, 6.332, 14.879], [8.393, 10.041, 21.188], [1.29, 4.827, 17.947], [6.652, 4.748, 23.155], [4.903, 4.792, 21.192], [4.905, 0.79, 22.773], [4.849, 9.806, 18.021], [8.016, 5.692, 19.268], [2.896, 8.473, 19.572], [3.154, 1.936, 23.199], [-0.345, 3.376, 21.674], [-0.327, 6.003, 17.189], [1.359, 2.948, 18.71], [1.402, 4.788, 21.191], [8.021, 0.889, 18.698], [3.156, 8.626, 21.671], [1.405, 2.261, 21.382], [4.904, 7.513, 21.388], [1.402, 10.036, 21.186], [0.743, 0.482, 16.06], [8.801, 2.536, 17.99], [-0.348, 9.995, 23.139], [-0.345, 7.188, 23.199], [2.503, 1.529, 15.589], [5.027, 2.334, 17.761], [-0.345, 8.625, 21.67], [-0.274, 10.052, 17.481], [6.654, 3.381, 21.676], [8.411, 9.262, 18.368], [6.656, 7.189, 23.202], [3.155, 3.377, 21.673], [-0.399, 3.013, 19.555], [4.865, 4.435, 19.039], [-0.344, 1.936, 23.198], [8.403, 6.042, 22.777], [4.907, 2.263, 21.388], [6.078, 6.203, 18.646], [2.271, 7.974, 15.828], [4.905, 6.041, 22.778], [8.404, 2.265, 21.386], [-0.347, 4.746, 23.145], [0.908, 9.121, 14.866], [1.306, 9.599, 18.839], [3.594, 6.066, 19.264], [1.404, 7.51, 21.384], [1.976, 1.023, 18.561], [6.654, 8.63, 21.674], [3.593, 0.695, 17.406], [4.532, 4.551, 16.973], [9.641, 9.408, 13.82], [2.666, 1.848, 9.572], [6.289, 0.657, 17.844], [1.243, 7.493, 17.719], [0.269, 9.153, 12.23], [2.278, 9.715, 16.912], [6.404, 4.877, 15.381], [0.064, 2.269, 17.057], [9.809, 0.569, 14.615], [9.692, 6.658, 11.172], [4.707, 5.296, 12.808], [5.688, 3.07, 16.085], [8.796, 8.152, 14.882], [5.492, 9.252, 16.002], [9.898, 3.883, 12.84], [0.651, 2.634, 10.899], [0.231, 5.321, 13.974], [0.929, 6.371, 15.445], [6.158, 7.438, 15.305], [4.841, 6.159, 15.877]]}, "run_times": ["melt and quench of 2 cells with the learned potential PET-MAD, 64 runs (166 atoms): 3,460 to 5,289 s each on 4 vCPUs (AMD EPYC).", "r²SCAN relaxation, 128 runs (166 atoms): 103 to 1,461 s each on 16 vCPUs (AMD EPYC, Intel Xeon).", "HSE06 single point, 4 runs (166 atoms): 423 to 511 s each on 16 vCPUs (AMD EPYC)."]}